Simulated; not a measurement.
{"formula": "LiFe2F6", "space_group": "P4_2/mnm", "property": "effective masses", "method": {"name": "r²SCAN+U without spin–orbit coupling or phonons, as the bare bands' conductivity masses, averaged over each edge's carriers at 300 K", "program": "The DFT code and BoltzTraP2 26.3.1"}, "notes": ["A carrier's mass is the harmonic mean over directions.", "The distance to the next band is the least at one k-point, among the states within 0.1 eV of the edge.", "The moments are held in their order, which a real crystal may have lost at 300 K. Another order, even of nearly the same energy, can halve or double a heavy mass.", "Values are capped at 50 mₑ. A heavier mass is only rough, and the interpolation's noise can make it far too light.", "These masses can depend strongly on the U, and with the same U two codes differed by a quarter in one of our tests. Real carriers in such a crystal may hop as small polarons, which are left out.", "Coordinates of k are in the reciprocal axes of the conventional cell.", "The remaining notes are on the crystal's structure and ground state.", "A measured crystal that otherwise matches it is reported with a distortion to a lower symmetry, which the calculated one lacks.", "A real form can lie above another if it is made at high pressure or temperature. DFT can also misrank two forms, as r²SCAN puts rutile above anatase, and hcp Co above bcc.", "In our tests on five chlorides and bromides, the gap in r²SCAN with a U was up to 1.5 eV too narrow. We have tested no fluoride, whose gap may be several eV too narrow.", "r²SCAN+U can choose the wrong magnetic order, or give one to a crystal that really has none."], "caution": "Some of these results are doubtful; see the notes after them.", "values": {"electron_mass_mₑ": "over 50", "electron_masses_by_direction_mₑ": {"in the ab plane": "over 50", "along c": "over 50"}, "electron_density_of_states_mass_mₑ": 39, "effective_density_of_conduction_states_at_300_K_per_cm3": 6.1e+21, "conduction_bottom_at": "near k = (0.2, 0.2, 0.5)", "distance_to_the_next_conduction_band_of_its_spin_eV": 1.62, "hole_mass_mₑ": "over 50", "hole_masses_by_direction_mₑ": {"in the ab plane": "over 50", "along c": "over 50"}, "hole_density_of_states_mass_mₑ": 23, "effective_density_of_valence_states_at_300_K_per_cm3": 2.8e+21, "valence_top_at": "A", "distance_to_the_next_valence_band_of_its_spin_eV": 2.61}, "structure": {"cell": {"a": 4.67, "c": 9.103}, "sites": [["Li", "2a", 0, 0, 0], ["Fe", "4e", 0, 0, 0.3373], ["F", "4f", 0.2951, 0.2951, 0], ["F", "8j", 0.2984, 0.2984, 0.3308]], "relaxed_in": "r²SCAN+U (U = 2.5 eV on Fe)", "starting_structure": "a calculated one from the Materials Project"}, "ground_state": {"method": "r²SCAN+U", "program": "dft", "energy_above_hull_meV_per_atom": 14, "magnetic_order": "antiferromagnetic"}, "notes_on_the_results": {"notes": ["The conduction band comes within 0.02 eV of its bottom at a point near k = (0.2, 0.19, 0.5) too.", "Electrons, whose edge lies at a point near k = (0.2, 0.2, 0.5): 190 mₑ in the ab plane and 340 along c, with a harmonic mean of 220. Their band comes within 0.02 eV of that edge at a point near k = (0.2, 0.19, 0.5). Their density-of-states mass, with all bands and valleys, is 38.9 mₑ. At the edge's own wavevector, the next band of its spin lies 1.73 eV higher. Among the states within 0.1 eV of the edge, that vertical distance falls to about 1.62 eV.", "Holes, whose edge lies at A: 89 mₑ in the ab plane and 83 along c, with a harmonic mean of 87. Their density-of-states mass, with all bands and valleys, is 23.0 mₑ. At the edge's own wavevector, the next band of its spin lies 2.75 eV lower. Among the states within 0.1 eV of the edge, that vertical distance falls to about 2.61 eV.", "The gap of these bands, 0.33 eV, is well under HSE06's, 0.88, but HSE06 can overstate the gaps of such compounds, so either may be the nearer.", "The real crystal may be a metal, without these band edges.", "The remaining notes are on the crystal's structure and ground state.", "The crystal lies 14 meV per atom above another structure of this formula, a measured one (COD 1000239) in space group P4_2nm."], "on_the_method": {"known_error": "We have no test on magnets or on bands as narrow as its electrons' and holes', whose masses depend strongly on the functional and the U, and whose real carriers often hop as small polarons."}}, "run_times": {"this_property": ["r²SCAN+U single point with band energies, 5 runs (18 atoms, 192 k-points, spin-polarised): from 12 s (bands at 1 k-point) to 44 s (bands at 320 k-points) on 16 vCPUs (AMD EPYC), summing to 2.1 min.", "BoltzTraP2, band interpolation and Boltzmann transport (18 atoms, 4 bands, 64 irreducible k-points): 3 s on 4 vCPUs (AMD EPYC).", "Together these used 34 vCPU-minutes."]}}